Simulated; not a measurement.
{"formula": "TlCuNpTe3", "space_group": "Cmcm", "property": "effective masses", "method": {"name": "r²SCAN+rVV10 without spin–orbit coupling or phonons, as the bare bands' conductivity masses, averaged over each edge's carriers at 300 K", "program": "The DFT code and BoltzTraP2 26.3.1", "known_error": "We have no test on magnets or on f bands, whose masses depend strongly on the functional."}, "notes": ["A carrier's mass is the harmonic mean over directions.", "The distance to the next band is the least at one k-point, among the states within 0.1 eV of the edge.", "The masses are averaged over magnetic domains.", "The moments are held in their order, which a real crystal may have lost at 300 K. Another order, even of nearly the same energy, can halve or double a heavy mass.", "In reality an actinide's 5f bands are much changed by spin–orbit coupling and by correlation, which are left out, so the figures for any edge that is made of them are only a rough guide.", "The remaining notes are on the crystal's structure and ground state.", "A partly filled 5f shell has several states in r²SCAN, and a calculation can end in one that is up to 0.1 eV per atom above the lowest, with another gap and another ranking of the magnetic orders.", "The ground state's moments on neptunium are the spins alone, without the orbital moments that spin–orbit coupling brings. The real moments on neptunium, and their order, may be quite different, or they may vanish.", "With moments on an open 5f shell, the gap in r²SCAN+rVV10 was typically one to two thirds of HSE06's in our tests, both without spin–orbit coupling, which may narrow them.", "r²SCAN+rVV10 can choose the wrong magnetic order, or give one to a crystal that really has none."], "caution": "Some of these results are doubtful; see the notes after them.", "structure": {"cell": {"a": 4.29, "b": 15.106, "c": 11.3}, "sites": [["Tl", "4c", 0, 0.2486, 0.25], ["Cu", "4c", 0, 0.5332, 0.25], ["Np", "4a", 0, 0, 0], ["Te", "4c", 0, 0.9298, 0.25], ["Te", "8f", 0, 0.3643, 0.564]], "relaxed_in": "r²SCAN+rVV10", "starting_structure": "a calculated one from the Open Quantum Materials Database"}, "values": {"electron_mass_mₑ": 3.0, "electron_masses_by_direction_mₑ": {"along a": 2.0, "along b": 3.0, "along c": 5.5}, "electron_density_of_states_mass_mₑ": 5.3, "effective_density_of_conduction_states_at_300_K_per_cm3": 3.1e+20, "distance_to_the_next_conduction_band_of_its_spin_eV": 0.0, "hole_mass_mₑ": 1.3, "hole_masses_by_direction_mₑ": {"along a": 0.96, "along b": 1.0, "along c": 3.1}, "hole_density_of_states_mass_mₑ": 1.4, "effective_density_of_valence_states_at_300_K_per_cm3": 4.3e+19, "distance_to_the_next_valence_band_of_its_spin_eV": 0.0}, "ground_state": {"method": "r²SCAN+rVV10", "program": "dft", "energy_above_hull_meV_per_atom": 7, "magnetic_order": "antiferromagnetic"}, "notes_on_the_results": {"notes": ["The gap of these bands, 0.60 eV, is well under HSE06's, 1.07, so their edges may be other states than the real ones, or have other shapes.", "The magnetic cell is twice as large as the crystal's primitive cell. That folds the bands, so the next band can be the same one, brought from another wavevector.", "The remaining notes are on the crystal's structure and ground state.", "The ground state's band edges weren't searched for again with spin–orbit coupling, so its gap with that may be too wide."]}, "run_times": {"this_property": ["r²SCAN+rVV10 single point with band energies, 9 runs (24 atoms, 60 k-points, spin-polarised): from 2.6 min (bands at 1 k-point) to 16 min (bands at 272 k-points) on 16 vCPUs, summing to 72 min.", "BoltzTraP2, band interpolation and Boltzmann transport (24 atoms, 26 bands, 515 irreducible k-points): 24 s on 4 vCPUs (Intel Xeon).", "Together these used 19 vCPU-hours."]}}